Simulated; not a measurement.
{"formula": "Mn2TiSe4", "space_group": "Cm", "property": "Bader charges", "method": {"name": "r²SCAN, with Bader's analysis of the density", "program": "our DFT code", "known_error": "In our tests on over 100 crystals, our DFT code's and VASP's mean charges of an element differed by 0.01 e in the median, and by about 0.3 e at most, in perchlorates, where our DFT code's match a calculation with all the electrons."}, "notes": ["Sites are numbered by element in the order of the structure's list, and are given only where an element's atoms differ by 0.05 e or more.", "A Bader charge is not an oxidation state: in a salt it's usually smaller, and in an alloy it also counts how the atoms share the space.", "Our own script averages the atoms' charges, and gives any maximum of the density on a bond between two like atoms of a non-metal or metalloid to those atoms.", "Electrons between the atoms, as in an electride, count as an atom's unless the density has a maximum there.", "The remaining notes are on the crystal's structure and ground state.", "r²SCAN can give a metal moments that are too large, or that the real one lacks, and can choose the wrong order."], "caution": "The crystal's structure or ground state is in some doubt; see the notes after the results.", "values": {"mean_charges_e": {"Mn": 1.16, "Ti": 1.72, "Se": -1.01}, "charges_of_unlike_sites_e": {"Se1": -0.97, "Se2": -0.96, "Se3": -1.06, "Se4": -1.05}, "mean_basin_volumes_Å3": {"Mn": 11.9, "Ti": 10.0, "Se": 28.5}}, "structure": {"cell": {"a": 13.765, "b": 3.683, "c": 6.559, "beta": 117.4}, "sites": [["Mn", "2a", 0, 0, 0], ["Mn", "2a", 0.2522, 0, 0.2799], ["Ti", "2a", 0.5146, 0, 0.5604], ["Se", "2a", 0.1387, 0, 0.8118], ["Se", "2a", 0.3826, 0, 0.7194], ["Se", "2a", 0.6239, 0, 0.3075], ["Se", "2a", 0.893, 0, 0.2558]], "relaxed_in": "r²SCAN", "starting_structure": "a calculated one, made by putting other elements into a structure from the Materials Project or the Crystallography Open Database and relaxing it with the learned potential PET-OMat"}, "ground_state": {"method": "r²SCAN", "program": "our DFT code", "energy_above_hull_meV_per_atom": 47, "magnetic_order": "ferrimagnetic"}, "notes_on_the_results": {"notes": ["The remaining notes are on the crystal's structure and ground state.", "Its opposed Mn moments are equal, as in an antiferromagnet, and it counts as ferrimagnetic only because no symmetry relates their sites.", "The ground state's bands, in r²SCAN, touch or overlap only slightly, and that functional can close a real gap."]}, "run_times": {"this_property": ["Our DFT code, r²SCAN single point with Bader charges (7 atoms, 768 k-points, spin-polarised): 73 s on 16 vCPUs (AMD EPYC)."]}}